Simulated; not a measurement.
{"material": "amorphous Hf₈₇Lu₁₃ oxynitride with 31% N", "nominal_atomic_percent": {"Hf": 32.52, "Lu": 4.86, "N": 19.41, "O": 43.21}, "how_its_cells_were_made": "The learned potential PET-MAD-S 1.6 cooled 6 melts of about 99 atoms (starting temperature 4100 to 4500 K) at 90 to 300 K/ps, with its pressure corrected to DFT's, to 45% of their starting temperature, and then to 300 K in a few ps. VASP, in r²SCAN+rVV10 without spin, then relaxed each glass's atoms and volume at 0 K. Springs kept the hot anions from pairing. So fast a quench leaves more disorder than a real glass has, and the composition may really crystallise or unmix.", "cell": "Number 4 of 5. One cell's values scatter about the glass's.", "atoms_in_the_cell": {"Hf": 31, "Lu": 5, "N": 19, "O": 41}, "structure": {"method": "A learned potential's quench, last relaxed in r²SCAN+rVV10 by our DFT code.", "cubic_cell_side_angstrom": 10.737, "positions_angstrom": {"Hf": [[1.19, 6.64, 0.9], [8.51, 2.48, 4.24], [4.01, 9.3, 0.65], [1.11, 9.25, 9.68], [3.39, 4.32, 1.38], [1.12, 6.5, 3.89], [9.51, 10.0, 7.46], [8.19, 9.61, 4.63], [5.46, 4.44, 3.95], [5.15, 1.13, 3.27], [6.86, 6.57, 6.6], [8.59, 5.72, 3.62], [0.01, 7.1, 7.13], [3.47, 6.94, 9.15], [2.37, 10.22, 3.98], [7.64, 10.61, 1.86], [1.84, 2.89, 3.97], [1.98, 1.0, 6.96], [10.44, 4.07, 6.21], [6.77, 0.45, 7.9], [8.86, 7.45, 1.08], [6.51, 3.44, 6.49], [4.16, 1.04, 9.16], [10.73, 9.78, 2.14], [5.95, 6.25, 0.83], [3.12, 8.8, 6.71], [6.85, 8.71, 9.61], [9.83, 1.48, 10.07], [1.54, 3.87, 8.81], [3.48, 5.7, 6.14], [5.43, 8.17, 3.76]], "Lu": [[2.09, 1.33, 1.01], [7.24, 3.15, 1.12], [10.37, 4.12, 1.14], [8.41, 5.28, 9.21], [5.01, 4.04, 9.12]], "N": [[2.36, 5.87, 2.41], [0.21, 5.2, 7.89], [8.98, 9.09, 2.74], [3.6, 10.61, 7.57], [6.32, 10.1, 3.5], [6.38, 2.48, 4.44], [7.12, 5.18, 5.07], [7.36, 6.74, 2.38], [6.47, 4.97, 7.81], [8.64, 3.85, 2.69], [10.34, 6.32, 2.49], [5.42, 4.55, 1.94], [2.5, 8.07, 0.09], [5.78, 10.55, 9.67], [1.86, 7.98, 8.21], [4.49, 7.26, 7.23], [3.59, 10.67, 2.27], [5.76, 2.17, 8.02], [7.51, 6.92, 10.33]], "O": [[10.6, 2.84, 4.52], [8.03, 9.36, 0.34], [1.25, 8.63, 3.26], [0.31, 0.13, 0.35], [3.72, 2.63, 0.01], [1.55, 10.0, 5.89], [9.02, 3.37, 10.31], [8.73, 1.32, 0.97], [1.82, 4.6, 5.06], [8.61, 3.18, 6.27], [1.7, 4.99, 10.6], [6.64, 4.49, 10.4], [0.69, 2.66, 7.22], [6.16, 1.37, 1.64], [3.78, 2.99, 3.15], [3.89, 9.04, 4.74], [10.11, 8.52, 8.65], [0.47, 0.17, 8.31], [8.57, 0.73, 8.7], [2.94, 2.43, 8.2], [8.67, 6.6, 7.4], [2.8, 10.63, 10.24], [10.19, 5.92, 5.22], [0.77, 2.58, 10.23], [7.48, 9.13, 7.8], [9.73, 8.81, 5.88], [4.19, 5.55, 10.57], [0.0, 8.41, 0.6], [5.03, 7.95, 10.04], [2.68, 1.38, 5.01], [8.72, 0.68, 3.53], [7.0, 8.03, 5.07], [1.01, 0.65, 2.95], [4.55, 4.03, 5.84], [4.91, 7.9, 1.85], [1.48, 3.2, 2.01], [9.97, 5.93, 0.02], [3.15, 5.09, 8.16], [8.08, 0.26, 6.16], [1.88, 7.11, 5.77], [4.6, 6.31, 4.51]]}}, "density": {"method": "The volume that VASP's r²SCAN+rVV10 gave after the learned potential's quench.", "known_error": "It was 4% from the measured density (root mean square) in 45 oxide glasses and dense films.", "g_per_cm3": 9.83}, "thermal_conductivity": {"method": "Calculated by the harmonic theory of Allen and Feldman, in r²SCAN+rVV10 without spin, by our plane-wave PAW DFT code. That relaxed the cell's atoms again at its volume, to 0.003 eV/Å, and found its force constants by perturbation theory, at 500 eV and Γ. They were interpolated to 4×4×4 wavevectors, with the long-ranged forces of the Born charges. A mode's diffusivity sums its couplings to the others by the heat flux, and we gave that sum's delta function a Gaussian's standard deviation of 1.2 meV, which is four spacings of the lower half of the modes. The modes have Bose–Einstein statistics, and the structure is frozen at every temperature. Anharmonicity, the long free paths of sound waves, any electrons' heat and a film's interfaces are left out.", "known_error": "It usually reads low, and it failed its check on films. For about 55 bulk oxide glasses at room temperature, it gave a median 0.8 of the measured value, and 0.65 to 1.1 for eight in ten. About a quarter of those were measured as diffusivities, which we multiplied by our own heat capacities. For 19 oxide and nitride films the median was 0.8 too, but that range was 0.5 to 1.6, and it predicted the changes between one laboratory's films no better than assuming none. In–Zn and In–Ga–Zn oxides read 0.45 to 0.75, and no oxide of Hf or Zr could be checked. Other temperatures are nearly unchecked, and the cold values can be much lower still, as Si₃N₄'s was at 100 K.", "at_300_k_w_per_m_k": 0.787, "along_x_y_and_z_at_300_k_w_per_m_k": [0.754, 0.806, 0.803], "by_temperature_w_per_m_k": {"100 K": 0.397, "150 K": 0.539, "200 K": 0.65, "250 K": 0.73, "300 K": 0.787, "400 K": 0.859, "500 K": 0.899, "600 K": 0.923}}, "dielectric_response": {"method": "Perturbation theory in r²SCAN+rVV10 by our DFT code, on a shifted 2×2×2 mesh, with the ions' part from the harmonic modes at Γ. One soft mode can dominate that part in a cell.", "known_error": "These weren't themselves checked against measurements. In 356 oxide cells both constants were a median 2% above those of a method in VASP, whose static constant erred by about 25% against measured oxides. That one was 1.6 to 1.8 times too high for five of nine films with much La or Zr, and only 0.4 to 0.6 of the four highest measured constants, those of Nb₂O₅, SrTa₂O₆, LaLuO₃ and a bismuth borate.", "electronic_dielectric_constant": 5.34, "static_dielectric_constant": 22.6, "mean_born_charges_e": {"Hf": 4.87, "Lu": 3.73, "N": -3.25, "O": -2.63}}, "notes_on_the_results": {"remarks": ["2 of the 6 melts showed Bragg peaks at first, and ended amorphous only when cooled again, faster.", "One melt gave no relaxation. The relaxation stalled."]}, "run_times": ["r²SCAN+rVV10 relaxation, perturbation theory with a field and Allen–Feldman sums in our DFT code (96 atoms): 957 s on 16 vCPUs (AMD EPYC)."]}